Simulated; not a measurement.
{"formula": "K5Ti3F14", "space_group": "P4/mnc", "property": "band gap", "method": {"name": "HSE06, without phonons or spin–orbit coupling", "program": "dft", "known_error": "In our tests on 44 magnetic insulators of 3d metals, HSE06 missed the measured gap, mostly an edge of absorption, by 0.7 eV on average, and was usually too wide."}, "notes": ["Excitations within a partly filled d shell can absorb light far below this gap.", "The remaining notes are on the crystal's structure and ground state.", "r²SCAN+U can choose the wrong magnetic order, or give one to a crystal that really has none.", "A U can give moments to a compound with one d electron that really has none, as it does the metal SrVO₃, and VO₂, whose ions really pair."], "caution": "The crystal's structure or ground state is in some doubt; see the notes after the results.", "structure": {"cell": {"a": 7.744, "c": 11.601}, "sites": [["K", "2a", 0, 0, 0], ["K", "8g", 0.2143, 0.7143, 0.25], ["Ti", "2b", 0, 0, 0.5], ["Ti", "4c", 0, 0.5, 0], ["F", "4e", 0, 0, 0.3336], ["F", "8h", 0.2514, 0.576, 0], ["F", "16i", 0.0458, 0.3206, 0.1147]], "relaxed_in": "r²SCAN+U (U = 1.4 eV on Ti)", "starting_structure": "a calculated one from the Materials Project"}, "values": {"band_gap_eV": 3.15, "gap_type": "direct", "valence_top_at": "M", "conduction_bottom_at": "M", "least_direct_gap_eV": 3.15, "sizes_of_the_largest_moments_within_atomic_spheres_μB": {"Ti": 0.72}}, "ground_state": {"method": "r²SCAN+U", "program": "dft", "energy_above_hull_meV_per_atom": 0, "band_gap_eV": 1.87, "magnetic_order": "ferromagnetic", "kind_of_order_is_decided_in_this_method": false}, "notes_on_the_results": {"notes": ["Both edges belong to the majority spin.", "The remaining notes are on the crystal's structure and ground state.", "The magnetic order is undecided, since the lowest states are too close to rank with confidence."]}, "run_times": {"this_property": ["HSE06 single point with band energies (44 atoms, 18 k-points, bands at 4 k-points, spin-polarised): 69 s on 32 vCPUs (AMD EPYC)."]}}